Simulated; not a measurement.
{"formula": "CaLa2Pt4Ga3", "space_group": "P-4m2", "property": "orbital make-up of the electronic states", "method": {"name": "r²SCAN, with Löwdin's projections of the states", "program": "our DFT code", "known_error": "In our tests on 61 crystals, our DFT code and VASP agreed within 0.05 eV on a centre and 1 point on a share nine times in ten, but another choice of orbitals often changes a share by 10 to 60% of itself, and typically moves a centre by 0.1 eV, or by 0.3 for an early metal's d and 0.7 for a metal's p."}, "notes": ["Our DFT code projects the states on free atoms' orbitals, made orthogonal by Löwdin's method, and our own script averages over energy, so counts and shares are approximate.", "A shell's centre is the mean energy of the middle 80% of its filled states, over all its element's atoms, and its marks are the means around their 10% and 90% points. Its count includes its share of the bonds, so a formally empty shell has one too.", "Energies are from the Fermi level, and states are counted down to −12 eV, or −17 for La 5d, Ga 4s and Ga 4p. A shell may have gaps between its marks, so its centre is a mean and needn't be a level. Weight in a distant band can pull a mark far out, and the centre too.", "Densities of states are of both spins, and are converged to about 5%, except beside narrow peaks and in dips. Those at the Fermi level are averaged over about 0.1 eV, so beside a steep edge they take in its tail.", "The rest of the states lies in shells that aren't named, such as most elements' outer s, or in no orbital, as between the atoms. Most metals' empty p shells aren't projected on, so their neighbours' counts and shares take in part of that weight.", "The empty d shell of Ca is projected on for the shares, and not for the counts.", "The d shells of Ca and La are wide enough to take in part of the neighbours' states, so their weight in the filled states and at the Fermi level can be too high.", "The f shell of La is empty in the free atom, so its count is mixed in from other states, and its weight in the filled states and at the Fermi level depends much on the projection.", "These states are calculated without spin–orbit coupling, which would split Pt 5d."], "structure": {"cell": {"a": 4.293, "c": 11.316}, "sites": [["Ca", "1a", 0, 0, 0], ["La", "2g", 0, 0.5, 0.2697], ["Pt", "1c", 0.5, 0.5, 0.5], ["Pt", "1d", 0, 0, 0.5], ["Pt", "2g", 0, 0.5, 0.8407], ["Ga", "1b", 0.5, 0.5, 0], ["Ga", "2g", 0, 0.5, 0.6185]], "relaxed_in": "r²SCAN", "starting_structure": "a calculated one from the Alexandria database"}, "values": {"filled_shells": {"La 5d": {"electrons_per_atom": 2.0, "centre_eV": -2.78, "lower_mark_eV": -6.5, "upper_mark_eV": -0.3}, "La 4f": {"electrons_per_atom": 0.2, "centre_eV": -2.24, "lower_mark_eV": -4.5, "upper_mark_eV": -0.2}, "Pt 5d": {"electrons_per_atom": 9.0, "centre_eV": -3.51, "lower_mark_eV": -5.0, "upper_mark_eV": -2.3}, "Ga 4s": {"electrons_per_atom": 1.3, "centre_eV": -6.77, "lower_mark_eV": -8.6, "upper_mark_eV": -1.8}, "Ga 4p": {"electrons_per_atom": 2.3, "centre_eV": -3.0, "lower_mark_eV": -5.5, "upper_mark_eV": -0.4}}, "states_at_the_fermi_level_per_eV_per_atom": 0.66, "mean_states_per_eV_per_atom_in_ranges_from_the_fermi_level": {"−1.5 to 0 eV": 0.41, "−0.3 to 0 eV": 0.6, "0 to 0.3 eV": 0.64, "0 to 1.5 eV": 0.62}, "shares_at_the_fermi_level_percent": {"Ga 4p": 26, "Pt 5d": 25, "La 5d": 25, "Ca 3d": 6, "La 4f": 3, "Ga 4s": 3, "the rest": 11}, "states_at_the_fermi_level_per_eV_per_atom_of_its_element": {"Ca 3d": 0.42, "La 5d": 0.83, "La 4f": 0.099, "Pt 5d": 0.42, "Ga 4s": 0.059, "Ga 4p": 0.57}}, "ground_state": {"method": "r²SCAN", "program": "our DFT code", "energy_above_hull_meV_per_atom": 91, "magnetic_order": "none"}, "notes_on_the_results": {"notes": ["Within 1.5 eV of the Fermi level the density of states, per eV and atom and averaged over about 0.1 eV, is highest (0.91) at +0.80 eV. It stays above half of that from −0.68 to +0.97 eV. Within 1.5 eV of the Fermi level it is lowest (0.21) at −1.30 eV."]}, "run_times": {"this_property": ["Our DFT code, r²SCAN single point with density of states, 2 runs (10 atoms, 256 k-points, 1,350-point k-mesh for the density of states): 24 to 56 s each on 16 vCPUs.", "Of these, the runs added for the analysis of the shells (methods run: r²SCAN) used 6.4 vCPU-minutes.", "Of these, the runs added for the analysis of the Fermi level (methods run: r²SCAN) used 15 vCPU-minutes.", "A calculation may also rest on runs that weren't added for it."]}}